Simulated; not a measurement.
{"formula": "Hg2ZnS3", "space_group": "Cmc2_1", "property": "point defect", "of": {"defect": "interstitial S"}, "method": {"name": "HSE06 supercell at one k-point, with the atoms held where r²SCAN left them after a search in PBEsol, and corrected for its size", "program": "VASP 6.6.1, with our DFT code for the band gap and the permittivities, and pydefect 0.10.1 for the correction", "known_error": "This sort of defect wasn't checked systematically, but donors' levels deeper than 0.1 eV were 0.3 eV from measured ones on average, and anion vacancies' 0.5 eV."}, "notes": ["Charges from +2 to −2 were calculated, in a supercell of 48 atoms whose images lie 9.7 Å apart. There, at one mean-value k-point, away from Γ, VASP relaxed 18 defect structures with PBEsol, and then, with r²SCAN, the best at each charge that the defect held. A relaxation stops, often at its first step in the second functional, once it is predicted to gain under 4 meV more in the first or 8 meV in the second, and that gain is counted. One that runs out of steps may have up to 50 meV left. The size correction (after Kumagai and Oba) uses a static permittivity of 15.1 to 16.4 by axis.", "Only its likeliest places were calculated, so a lower one may have been missed. Only the nearest neighbours are listed, so longer bonds may be left out."], "caution": "The crystal's structure or ground state is in some doubt; see the notes after the results.", "structure": {"cell": {"a": 12.163, "b": 7.035, "c": 6.626}, "sites": [["Hg", "8b", 0.1621, 0.1712, 0], ["Zn", "4a", 0, 0.3397, 0.4985], ["S", "4a", 0, 0.3579, 0.8524], ["S", "8b", 0.1558, 0.1774, 0.3876]], "relaxed_in": "r²SCAN", "starting_structure": "a calculated one from the Alexandria database"}, "values": {"host_band_gap_eV": 1.26, "stable_charges": [2, 0], "further_charges_may_be_stable": true, "transition_levels": [{"charges": "+2/0", "above_valence_band_eV": 0.59, "below_conduction_band_eV": 0.67}]}, "ground_state": {"method": "r²SCAN", "program": "our DFT code", "energy_above_hull_meV_per_atom": 27, "magnetic_order": "none"}, "notes_on_the_results": {"notes": ["VASP then ran HSE06 on three of the defect's structures and on the perfect cell, with the atoms held. Those are the states that were stable in r²SCAN or might become so, and the hybrid hasn't tested any other charge. The valence-band top is the perfect cell's highest level, moved by r²SCAN's step from its k-point to the true top, and the gap of 1.3 eV is HSE06's by our DFT code. These values leave out spin–orbit coupling, which narrows the ground state's gap by 0.02 eV.", "As the Fermi level rises through the gap, the defect's charge goes from +2 to 0. (+2/0) lies 0.59 eV above the valence-band top and 0.67 eV below the conduction-band bottom. It takes more than one electron at once, but there the charge +1 lies 0.10 eV higher, so near that a negative U isn't shown. No negative state was found to be stable in the gap.", "Counting from the valence-band top, the study from r²SCAN's energies, in the same gap, has (+2/+1) at 0.50 eV; (+1/0) at 0.51 eV.", "At a charge of 0, it has 1 S at 2.06 Å, and one S atom has moved 0.9 Å away from it. At a charge of +2, it has 2 S at 2.08 Å, and 2 Hg atoms have moved 0.6 to 0.8 Å off their sites.", "The remaining notes are on the crystal's structure and ground state.", "Without spin–orbit coupling, a narrow gap in r²SCAN of a compound of Sb, Te, Hg or Tl can be too wide as well as too narrow."]}, "run_times": {"this_property": ["Our DFT code, r²SCAN single point (12 atoms, 36 k-points): 11 s on 4 vCPUs (AMD EPYC).", "Our DFT code, HSE06 single point (12 atoms, 64 k-points): 1.7 min on 16 vCPUs (AMD EPYC).", "Our DFT code, r²SCAN single point with band energies (12 atoms, 64 k-points, bands at 4 k-points): 15 s on 4 vCPUs (AMD EPYC).", "Our DFT code, r²SCAN DFPT Γ-point phonons, permittivity and Born charges with their ground state (12 atoms, 126 k-points, further k-points of its own for the field's response): 1.8 min on 16 vCPUs (AMD EPYC).", "pydefect, finite-size charge corrections, 18 runs: 1 to 4 s each on 4 vCPUs, summing to 39 s.", "Its runs, timed or not, include those on the perfect crystal, and the semilocal search for the defect's structures."]}}